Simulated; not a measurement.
{"formula": "SrCa4Te5", "space_group": "I4/mmm", "property": "Seebeck coefficient against doping and temperature", "of": {"carriers": "holes"}, "method": {"name": "Boltzmann equation at a constant relaxation time, on r²SCAN's bands with spin–orbit coupling and without rVV10", "program": "The DFT code and BoltzTraP2 26.3.1", "known_error": "In our only tests with gaps over 1 eV in r²SCAN, on three oxides and TiCoSb, whose gaps reach 2.2 eV, it fell short of all 14 measured coefficients, typically by a third. Our checks add no k-points between the lines that a note describes, so a value can occasionally be off by several times what they show, above all where many bands cross near an edge, as in a supercell."}, "notes": ["Each mass is that of one parabolic band with as many holes and the same conductivity or Seebeck coefficient.", "The values without an axis are for grains of all orientations side by side.", "While one sign of carrier conducts, the coefficient depends on how the relaxation time changes with energy, and not on its length. The second set of values has scattering in proportion to the density of states, which in doped crystals missed measurements by more, nearly always falling short, and sometimes had the wrong sign.", "The highest power factor is sought among the dopings of 10¹⁷ to 10²¹ per cm³ that give the coefficient the carriers' own sign, and leave the Fermi level within 0.5 eV of the gap.", "Doping only moves the Fermi level in the static crystal's bands, which is crude at 10²¹ per cm³. Phonon drag and polarons are left out, and whether the crystal can be so doped or so heated isn't calculated.", "The remaining notes are on the crystal's structure and ground state.", "The gap in r²SCAN+rVV10 is typically 20 to 30% too narrow, by our tests.", "With spin–orbit coupling a gap in r²SCAN+rVV10 is usually too narrow, so it needn't be nearer the real one than the gap without."], "structure": {"cell": {"a": 4.542, "c": 32.041}, "sites": [["Sr", "2a", 0, 0, 0], ["Ca", "4e", 0, 0, 0.2011], ["Ca", "4e", 0, 0, 0.3987], ["Te", "2b", 0, 0, 0.5], ["Te", "4e", 0, 0, 0.1026], ["Te", "4e", 0, 0, 0.2997]], "relaxed_in": "r²SCAN+rVV10", "starting_structure": "a calculated one from the Alexandria database"}, "values": {"net_doping_per_cm3": [1e+18, 1e+19, 1e+20, 1e+21], "seebeck_coefficient_microvolt_per_K": {"300 K": [451, 257, 94, 25], "600 K": [541, 344, 161, 50], "900 K": [596, 398, 209, 74]}, "seebeck_coefficient_with_scattering_by_density_of_states_microvolt_per_K": {"300 K": [395, 207, 59, 5], "600 K": [486, 290, 112, 10], "900 K": [537, 340, 152, 20]}, "seebeck_coefficient_by_axis_microvolt_per_K": {"a": {"300 K": [450, 257, 96, 25], "600 K": [544, 347, 164, 50], "900 K": [600, 403, 214, 75]}, "c": {"300 K": [453, 258, 91, 25], "600 K": [535, 338, 152, 47], "900 K": [586, 388, 198, 72]}}, "conductivity_over_relaxation_time_1e18_per_ohm_m_s": {"300 K": [0.055, 0.55, 5.1, 33], "600 K": [0.051, 0.5, 4.8, 32], "900 K": [0.046, 0.46, 4.3, 31]}, "conductivity_over_relaxation_time_by_axis_1e18_per_ohm_m_s": {"a": {"300 K": [0.056, 0.56, 5.2, 37], "600 K": [0.052, 0.52, 4.9, 36], "900 K": [0.048, 0.48, 4.6, 34]}, "c": {"300 K": [0.053, 0.53, 5.0, 26], "600 K": [0.048, 0.48, 4.4, 25], "900 K": [0.042, 0.42, 3.9, 24]}}, "undoped_seebeck_coefficient_microvolt_per_K": {"900 K": -247}, "undoped_seebeck_coefficient_with_scattering_by_density_of_states_microvolt_per_K": {"900 K": null}, "undoped_seebeck_coefficient_by_axis_microvolt_per_K": {"a": {"900 K": -246}, "c": {"900 K": null}}, "undoped_conductivity_over_relaxation_time_1e18_per_ohm_m_s": {"900 K": 0.00024}, "undoped_conductivity_over_relaxation_time_by_axis_1e18_per_ohm_m_s": {"a": {"900 K": 0.00025}, "c": {"900 K": 0.00022}}, "undoped_carriers_of_each_sign_per_cm3": {"900 K": 2100000000000000.0}, "fermi_level_below_the_valence_band_top_eV": {"300 K": [-0.07, 0.0, 0.1, 0.41], "600 K": [-0.19, -0.07, 0.08, 0.4], "900 K": [-0.35, -0.17, 0.04, 0.38]}, "conductivity_mass_in_electron_masses": {"300 K": [0.51, 0.51, 0.55, 0.85], "600 K": [0.56, 0.56, 0.59, 0.88], "900 K": [0.62, 0.62, 0.65, 0.91]}, "seebeck_mass_in_electron_masses": {"300 K": [0.72, 0.72, 0.72, 0.84], "600 K": [0.72, 0.72, 0.73, 0.83], "900 K": [0.74, 0.74, 0.74, 0.85]}, "highest_power_factor_over_relaxation_time_1e10_W_per_m_K2_s": {"300 K": 5.0, "600 K": 12, "900 K": 21}, "doping_at_that_power_factor_per_cm3": {"300 K": 5e+19, "600 K": 1e+20, "900 K": 2e+20}, "seebeck_coefficient_at_that_power_factor_microvolt_per_K": {"300 K": 142, "600 K": 147, "900 K": 148}, "gap_of_these_bands_eV": 1.67}, "ground_state": {"method": "r²SCAN+rVV10", "program": "dft", "energy_above_hull_meV_per_atom": 11, "magnetic_order": "none"}, "notes_on_the_results": {"notes": ["The bands have a gap of 1.67 eV, against a gap of 1.95 eV without spin–orbit coupling.", "The sums count the calculated bands' states within 1.2 eV of the band edges, with BoltzTraP2's limit on the Fermi function's argument (fd._FD_XMAX) set to 60. For the second set, our script finds the mean squared velocity at each energy in bins of 0.005 meV, on up to eight randomly shifted k-meshes.", "BoltzTraP2 interpolated the bands from 465 k-points that symmetry leaves distinct, and misses further points near the edges by about 1 meV. The crystal's lattice planes lie up to 16.0 Å apart, so each k-point near a band edge was put on a line of 16 across the zone, at right angles to those planes. As a check, the sums were repeated with lines of half as many, and with a Fourier series that is smoother from one line to the next, each time with other random shifts. That changes the given tables of Seebeck coefficients and conductivities by 4% or less, with a coefficient's size taken as at least 86 μV/K and at most 500. Any that it changes by over 5%, or doesn't give, is null, as is an axis's coefficient wherever its conductivity is. So is any mass or power factor that rests on one, or itself changes by over 10%, or whose best doping isn't settled.", "The undoped values hang on the gap, and the coefficient above all on the assumption that electrons and holes have the same relaxation time. At 900 K they hold only for a perfect crystal, since a real one's defects can outnumber so few carriers. At 300 and 600 K so few carriers cross the gap that they aren't given."]}, "run_times": {"this_property": ["r²SCAN single point, 2 runs (10 atoms): 8 s (25 k-points) and 13 s (128 k-points) on 4 vCPUs (AMD EPYC).", "r²SCAN single point with band energies, 3 runs (10 atoms, 25 k-points): from 10 s (bands at 6 k-points) to 19 s (bands at 49 k-points) on 4 vCPUs (AMD EPYC), summing to 42 s.", "r²SCAN+SOC single point with band energies, 4 runs (10 atoms, 25 k-points): from 12 s (bands at 21 k-points) to 37 s (bands at 73 k-points) on 16 vCPUs, summing to 1.7 min.", "r²SCAN+SOC single point with band energies, 2 runs (10 atoms, 25 k-points, bands at 161 k-points): 54 to 71 s each on 16 vCPUs (Intel Xeon).", "BoltzTraP2, band interpolation and Boltzmann transport, 3 runs (10 atoms, 13 bands): from 26 s to 33 s (both of those: 465 irreducible k-points) on 4 vCPUs (Intel Xeon), summing to 88 s.", "Together these used 71 vCPU-minutes."]}}